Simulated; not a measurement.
{"material": "YRh₅ on GaN(0001)", "family": "contacts to nitride semiconductors", "design": {"semiconductor": "GaN", "face": "(0001)", "contact": "YRh5"}, "name": "YRh₅ on GaN(0001)", "semiconductor": "GaN", "semiconductor_face": "(0001)", "contact": "YRh5", "contact_structure": "relaxed from COD 1523668", "contact_space_group": "P6/mmm", "spin": "none, so any magnetic order is left out", "terminating_element": null, "segregated_element": null, "method": "Periodic cells of alternating semiconductor and contact, each with two interfaces and its own orientation of the contact, which takes the strain. The learned potential PET-MAD chose each cell's endings and arrangement. Our DFT code then relaxed all but the semiconductor's middle in r²SCAN (PAW, 480 eV). A barrier joins r²SCAN's Fermi level to the bulk's HSE06 band edges through the electrostatic potential in that middle, with spin–orbit coupling in the valence edge. It is the named face's, and the interface energy is the mean of that face's and the opposite one's. The interface energy is against the bulk semiconductor and the strained contact, whose strain energy is the learned potential's, at the chemical potentials given, which are in the middle of any range that is left free, and against the pure element for any added atoms. That with no reservoir has each cell at the potentials that favour it least, of those that the two crystals allow. A relaxation has settled once its forces are under 0.12 eV/Å and the next step promises under 0.03 eV, or once they are under 0.35 eV/Å and two steps have gained under 0.03 eV.", "check_against_measurements": {"summary": "This method failed its comparison with measurements on such contacts. Against published electron barriers of 13 contacts on GaN and AlN, it was 1.16 eV off (root mean square), though studies of n-type and p-type layers differ by more than that among themselves. Within one study, the difference between two contacts was 1.00 eV off, which is worse than the 0.42 eV of predicting none. AlGaN₂, BN, most compounds and interface energies are unchecked. That comparison came before the search was made to favour stoichiometric faces, and a rerun of most of its cases was still worse than predicting none. The calculated gaps of GaN and AlN are 3.15 and 5.61 eV, against a measured 3.43 (Liu et al., MRS Proceedings) and 6.02 (Physical Review B 82, 075208, 2010). So these values are this method's, and aren't known to be a real contact's.", "properties": {}}, "notes": ["on this polar face the barrier is rough, as the potential's slope in the semiconductor's middle is followed in a straight line to the face", "every interface is clean and at 0 K; the search lets the outer 3 to 4 Å of each crystal mix, which for a reactive metal can take up most or all of the contact, as that may be only 11 Å thick", "the search is short and can miss the lowest arrangement, and the barriers have no image lowering or band bending", "the k-mesh is shifted to leave out the zone's centre, so states at a band's very edge aren't sampled; a negative barrier means that the Fermi level lies in the band, and its size is rough", "VASP supplied the band edges' small steps from the k-mesh to the true extrema, and the spin–orbit shift", "in choosing the cells, any more or less N than a stoichiometric face has was priced at whichever end of the semiconductor's range of chemical potentials favours it least", "the search could add or remove outer atoms, so the element that meets the contact needn't be the one that usually ends this face"], "caution": "Some of these results are doubtful; see the notes after them.", "electron_barrier_eV": 1.13, "hole_barrier_eV": 2.03, "hse06_band_gap_eV": 3.15, "interface_energy_J_per_m2": 0.83, "interface_energy_with_no_reservoir_J_per_m2": 1.34, "values_are": "means over the cells", "cells_without_a_result": 0, "barrier_standard_error_eV": 0.21, "barrier_standard_error_is": "from these cells' scatter", "chemical_potentials_against_the_elements_eV": {"Ga": -0.65, "N": -0.65, "Y": -0.98, "Rh": -0.2}, "cells": [{"contact_face": "(0001)", "contact_strains_percent": [-6.0, -6.0], "area_angstrom2": 61.6, "formula": "Ga63N63Rh45Y14", "electron_barrier_eV": 1.33, "hole_barrier_eV": 1.82, "interface_energy_J_per_m2": 0.81, "rough_electron_barrier_at_the_opposite_face_eV": 0.62, "k_mesh": [4, 4, 1], "largest_force_eV_per_angstrom": 0.072, "relaxation_settled": true, "thickest_mixed_layer_angstrom": 0.0, "contact_atoms": 59, "contact_atoms_over_3.6_angstrom_from_the_semiconductors": 44, "structure_from_the_learned_potential": {"lattice_angstrom": [[-1.594, 8.284, 0.0], [-6.377, -5.523, 0.0], [1.272, 2.346, 39.1]], "species": ["Rh", "Rh", "Rh", "Rh", "Rh", "Rh", "Rh", "Rh", "Rh", "Rh", "Rh", "Rh", "Rh", "Y", "Y", "Y", "Y", "N", "N", "N", "N", "N", "N", "N", "Ga", "Ga", "Ga", "Ga", "Ga", "Ga", "Ga", "N", "N", "N", "N", "N", "N", "N", "Ga", "Ga", "Ga", "Ga", "Ga", "Ga", "Ga", "N", "N", "N", "N", "N", "N", "N", "Ga", "Ga", "Ga", "Ga", "Ga", "Ga", "Ga", "N", "N", "N", "N", "N", "N", "N", "Ga", "Ga", "Ga", "Ga", "Ga", "Ga", "Ga", "N", "N", "N", "N", "N", "N", "N", "Ga", "Ga", "Ga", "Ga", "Ga", "Ga", "Ga", "N", "N", "N", "N", "N", "N", "N", "Ga", "Ga", "Ga", "Ga", "Ga", "Ga", "Ga", "N", "N", "N", "N", "N", "N", "N", "Ga", "Ga", "Ga", "Ga", "Ga", "Ga", "Ga", "N", "N", "Ga", "N", "N", "Ga", "Ga", "N", "Ga", "Ga", "N", "Ga", "N", "Ga", "N", "N", "Ga", "N", "Ga", "Ga", "N", "N", "N", "Ga", "Ga", "N", "Ga", "Ga", "Rh", "Y", "Rh", "Rh", "Y", "Y", "Y", "Rh", "Rh", "Rh", "Rh", "Rh", "Rh", "Rh", "Rh", "Rh", "Rh", "Rh", "Rh", "Rh", "Rh", "Y", "Y", "Y", "Rh", "Rh", "Rh", "Rh", "Rh", "Rh", "Rh", "Rh", "Rh", "Rh", "Rh", "Rh", "Rh", "Rh", "Rh", "Y", "Y", "Y"], "cartesian_positions_angstrom": [[-5.576, 3.191, -14.968], [-0.895, 4.095, -14.981], [-5.587, 0.495, -14.971], [-3.065, 2.697, -14.988], [-0.763, 1.517, -14.981], [-1.544, 7.376, -14.969], [-3.798, 5.268, -14.977], [-4.694, -2.092, -14.973], [-2.642, -0.381, -14.977], [-4.011, 3.869, -12.814], [-1.304, 0.107, -12.819], [-5.795, -1.193, -12.807], [-1.582, 2.761, -12.767], [-4.213, 1.205, -12.676], [-1.622, 5.827, -12.67], [-5.275, -4.264, -12.665], [-3.18, -1.828, -12.43], [-4.752, 2.737, -10.801], [-6.408, -0.012, -10.796], [-6.363, -5.488, -10.797], [-4.764, -2.777, -10.75], [-3.176, 5.542, -10.75], [-3.209, -0.003, -10.744], [-1.591, 2.76, -10.648], [-6.371, 1.84, -10.113], [-4.749, 4.558, -10.044], [-4.83, -0.922, -10.041], [-1.565, -0.872, -10.044], [-6.387, -3.647, -10.009], [-3.148, 1.836, -10.007], [-1.612, 4.572, -10.008], [-6.374, 1.842, -8.16], [-4.776, 4.596, -8.11], [-1.588, -0.912, -8.109], [-4.788, -0.92, -8.107], [-6.371, -3.681, -8.084], [-3.187, 1.84, -8.082], [-1.593, 4.606, -8.083], [-4.774, -2.761, -7.454], [-3.188, 5.529, -7.454], [-4.788, 2.758, -7.458], [-3.189, -0.004, -7.453], [-7.96, 2.758, -7.459], [-6.375, 0.01, -7.458], [-1.591, 2.763, -7.433], [-4.778, -2.76, -5.513], [-6.375, 0.005, -5.518], [-3.188, -0.003, -5.512], [-4.786, 2.76, -5.518], [0.005, -0.002, -5.518], [-1.593, 2.762, -5.499], [-3.19, 5.526, -5.513], [-6.372, -3.683, -4.863], [-1.593, 4.607, -4.863], [-4.783, -0.92, -4.863], [-6.375, 1.842, -4.86], [-1.592, -0.918, -4.863], [-3.19, 1.84, -4.863], [-4.78, 4.601, -4.863], [-6.377, -3.682, -2.917], [-1.594, 4.602, -2.917], [-4.783, -0.92, -2.917], [-6.377, 1.841, -2.917], [-1.594, -0.92, -2.917], [-3.188, 1.841, -2.917], [-4.783, 4.602, -2.917], [-4.783, -2.761, -2.277], [-6.377, 0.0, -2.277], [-3.188, 0.0, -2.277], [-4.783, 2.761, -2.277], [0.0, 0.0, -2.277], [-1.594, 2.761, -2.277], [-3.188, 5.522, -2.277], [-4.783, -2.761, -0.32], [-6.377, 0.0, -0.32], [-3.188, 0.0, -0.32], [-4.783, 2.761, -0.32], [0.0, 0.0, -0.32], [-1.594, 2.761, -0.32], [-3.188, 5.522, -0.32], [-6.377, -3.682, 0.32], [-1.594, 4.602, 0.32], [-4.783, -0.92, 0.32], [-6.377, 1.841, 0.32], [-1.594, -0.92, 0.32], [-3.188, 1.841, 0.32], [-4.783, 4.602, 0.32], [-6.377, -3.682, 2.277], [-1.594, 4.602, 2.277], [-4.783, -0.92, 2.277], [-6.377, 1.841, 2.277], [-1.594, -0.92, 2.277], [-3.188, 1.841, 2.277], [-4.783, 4.602, 2.277], [-4.783, -2.761, 2.917], [-6.377, 0.0, 2.917], [-3.188, 0.0, 2.917], [-4.783, 2.761, 2.917], [0.0, 0.0, 2.917], [-1.594, 2.761, 2.917], [-3.188, 5.522, 2.917], [-4.799, -2.761, 4.875], [-6.369, -0.007, 4.881], [-3.188, -0.007, 4.879], [-4.778, 2.762, 4.876], [-0.011, 0.007, 4.874], [-1.594, 2.751, 4.874], [-3.183, 5.531, 4.877], [-6.381, -3.683, 5.532], [-1.596, 4.59, 5.487], [-4.771, -0.929, 5.519], [-6.389, 1.847, 5.474], [-1.595, -0.912, 5.524], [-3.181, 1.83, 5.504], [-4.79, 4.616, 5.477], [-1.601, 4.584, 7.442], [-4.794, 4.621, 7.423], [-4.786, 2.772, 7.983], [-4.766, -0.937, 7.497], [-1.598, -0.902, 7.505], [-1.585, 8.274, 8.151], [-1.598, 2.764, 8.135], [-6.396, 1.852, 7.424], [-3.195, 5.515, 8.04], [-6.384, 0.007, 8.009], [-6.381, -3.691, 7.515], [-4.781, -2.787, 8.14], [-3.174, 1.826, 7.469], [-3.197, 0.01, 8.159], [-3.182, 5.489, 9.983], [-6.372, 0.049, 9.93], [-6.209, 1.831, 10.713], [-4.794, -2.828, 10.144], [-3.283, 1.981, 10.745], [-6.436, -3.728, 10.866], [-3.232, 0.021, 10.211], [-4.783, 2.804, 9.881], [-7.963, 2.703, 10.179], [-1.547, 4.718, 10.703], [-1.628, -1.013, 10.723], [-1.603, 2.796, 10.139], [-4.921, -0.971, 10.68], [-4.712, 4.536, 10.752], [-4.747, 2.681, 12.984], [-3.464, 0.099, 13.026], [-3.418, 5.732, 12.805], [-6.267, -0.38, 12.819], [-7.753, 2.164, 13.282], [-1.908, 3.236, 13.374], [-4.636, -2.984, 13.287], [-0.619, 1.334, 15.194], [-1.649, 5.553, 15.128], [-1.942, -0.933, 15.094], [-4.029, 4.748, 15.213], [-3.203, 1.602, 15.252], [-6.076, 3.395, 15.264], [-5.608, 0.862, 15.097], [-6.173, -1.736, 15.202], [-6.531, -0.364, 17.438], [-1.966, 0.571, 17.356], [-5.078, 4.122, 17.563], [-4.577, 1.541, 17.501], [-6.007, -3.257, 17.42], [-3.117, 5.977, 17.418], [-7.371, 2.218, 17.313], [-2.276, 3.351, 17.202], [-4.014, -1.311, 16.939], [-1.825, 5.019, 19.6], [-3.453, 0.332, 19.572], [-6.641, 4.002, 19.682], [-6.016, 1.006, 19.671], [-1.246, 1.921, 19.592], [-4.482, 5.619, 19.637], [-4.147, 2.934, 19.665], [-5.743, -1.688, 19.599], [-2.64, 7.546, 19.617], [-6.668, -0.419, 21.85], [-1.916, 0.535, 21.846], [-5.091, 4.188, 21.934], [-4.504, 1.388, 21.857], [-6.211, -3.176, 21.847], [-2.954, 6.089, 21.841], [-7.188, 2.351, 21.936], [-2.448, 3.324, 21.898], [-4.035, -1.368, 21.909]]}, "structure_relaxed_in_r2scan": {"lattice_angstrom": [[-1.594, 8.284, 0.0], [-6.377, -5.523, 0.0], [1.29, 2.386, 39.113]], "species": ["Rh", "Rh", "Rh", "Rh", "Rh", "Rh", "Rh", "Rh", "Rh", "Rh", "Rh", "Rh", "Rh", "Y", "Y", "Y", "Y", "N", "N", "N", "N", "N", "N", "N", "Ga", "Ga", "Ga", "Ga", "Ga", "Ga", "Ga", "N", "N", "N", "N", "N", "N", "N", "Ga", "Ga", "Ga", "Ga", "Ga", "Ga", "Ga", "N", "N", "N", "N", "N", "N", "N", "Ga", "Ga", "Ga", "Ga", "Ga", "Ga", "Ga", "N", "N", "N", "N", "N", "N", "N", "Ga", "Ga", "Ga", "Ga", "Ga", "Ga", "Ga", "N", "N", "N", "N", "N", "N", "N", "Ga", "Ga", "Ga", "Ga", "Ga", "Ga", "Ga", "N", "N", "N", "N", "N", "N", "N", "Ga", "Ga", "Ga", "Ga", "Ga", "Ga", "Ga", "N", "N", "N", "N", "N", "N", "N", "Ga", "Ga", "Ga", "Ga", "Ga", "Ga", "Ga", "N", "N", "Ga", "N", "N", "Ga", "Ga", "N", "Ga", "Ga", "N", "Ga", "N", "Ga", "N", "N", "Ga", "N", "Ga", "Ga", "N", "N", "N", "Ga", "Ga", "N", "Ga", "Ga", "Rh", "Y", "Rh", "Rh", "Y", "Y", "Y", "Rh", "Rh", "Rh", "Rh", "Rh", "Rh", "Rh", "Rh", "Rh", "Rh", "Rh", "Rh", "Rh", "Rh", "Y", "Y", "Y", "Rh", "Rh", "Rh", "Rh", "Rh", "Rh", "Rh", "Rh", "Rh", "Rh", "Rh", "Rh", "Rh", "Rh", "Rh", "Y", "Y", "Y"], "cartesian_positions_angstrom": [[-5.634, 3.192, -14.999], [-0.891, 4.099, -15.004], [-5.538, 0.529, -14.987], [-3.083, 2.701, -15.003], [-0.773, 1.489, -14.996], [-1.52, 7.324, -14.992], [-3.804, 5.237, -15.023], [-4.69, -2.05, -15.005], [-2.615, -0.407, -15.018], [-4.139, 3.843, -12.817], [-1.252, 0.014, -12.8], [-5.765, -1.088, -12.8], [-1.592, 2.755, -12.774], [-4.097, 1.199, -12.711], [-1.692, 5.719, -12.719], [-5.351, -4.178, -12.704], [-3.193, -1.841, -12.435], [-4.739, 2.726, -10.805], [-6.431, -0.022, -10.799], [-6.368, -5.464, -10.797], [-4.763, -2.778, -10.721], [-3.184, 5.546, -10.722], [-3.208, -0.007, -10.72], [-1.594, 2.764, -10.643], [-6.376, 1.84, -10.148], [-4.756, 4.55, -10.052], [-4.839, -0.916, -10.053], [-1.561, -0.874, -10.051], [-6.392, -3.644, -10.006], [-3.15, 1.839, -10.006], [-1.617, 4.573, -10.006], [-6.376, 1.841, -8.162], [-4.777, 4.593, -8.101], [-1.588, -0.911, -8.101], [-4.793, -0.919, -8.102], [-6.374, -3.681, -8.072], [-3.19, 1.839, -8.072], [-1.595, 4.605, -8.072], [-4.775, -2.761, -7.459], [-3.192, 5.529, -7.458], [-4.794, 2.754, -7.462], [-3.191, -0.006, -7.459], [-7.959, 2.756, -7.462], [-6.377, 0.014, -7.462], [-1.594, 2.762, -7.434], [-4.78, -2.76, -5.51], [-6.376, 0.005, -5.513], [-3.188, -0.003, -5.51], [-4.787, 2.759, -5.513], [0.004, -0.003, -5.513], [-1.594, 2.761, -5.495], [-3.19, 5.524, -5.51], [-6.373, -3.683, -4.866], [-1.594, 4.606, -4.866], [-4.783, -0.92, -4.866], [-6.377, 1.841, -4.861], [-1.593, -0.92, -4.866], [-3.192, 1.839, -4.866], [-4.782, 4.602, -4.866], [-6.377, -3.682, -2.917], [-1.594, 4.602, -2.917], [-4.783, -0.92, -2.917], [-6.377, 1.841, -2.917], [-1.594, -0.92, -2.917], [-3.188, 1.841, -2.917], [-4.783, 4.602, -2.917], [-4.783, -2.761, -2.277], [-6.377, 0.0, -2.277], [-3.188, 0.0, -2.277], [-4.783, 2.761, -2.277], [0.0, 0.0, -2.277], [-1.594, 2.761, -2.277], [-3.188, 5.522, -2.277], [-4.783, -2.761, -0.32], [-6.377, 0.0, -0.32], [-3.188, 0.0, -0.32], [-4.783, 2.761, -0.32], [0.0, 0.0, -0.32], [-1.594, 2.761, -0.32], [-3.188, 5.522, -0.32], [-6.377, -3.682, 0.32], [-1.594, 4.602, 0.32], [-4.783, -0.92, 0.32], [-6.377, 1.841, 0.32], [-1.594, -0.92, 0.32], [-3.188, 1.841, 0.32], [-4.783, 4.602, 0.32], [-6.377, -3.682, 2.277], [-1.594, 4.602, 2.277], [-4.783, -0.92, 2.277], [-6.377, 1.841, 2.277], [-1.594, -0.92, 2.277], [-3.188, 1.841, 2.277], [-4.783, 4.602, 2.277], [-4.783, -2.761, 2.917], [-6.377, 0.0, 2.917], [-3.188, 0.0, 2.917], [-4.783, 2.761, 2.917], [0.0, 0.0, 2.917], [-1.594, 2.761, 2.917], [-3.188, 5.522, 2.917], [-4.799, -2.768, 4.868], [-6.372, -0.01, 4.87], [-3.189, -0.011, 4.87], [-4.777, 2.756, 4.868], [-0.014, 0.004, 4.868], [-1.592, 2.743, 4.867], [-3.19, 5.529, 4.869], [-6.381, -3.69, 5.545], [-1.6, 4.583, 5.483], [-4.772, -0.936, 5.518], [-6.392, 1.845, 5.478], [-1.597, -0.914, 5.532], [-3.181, 1.824, 5.512], [-4.794, 4.608, 5.487], [-1.602, 4.57, 7.422], [-4.801, 4.612, 7.423], [-4.79, 2.761, 8.001], [-4.766, -0.949, 7.48], [-1.604, -0.913, 7.503], [-1.591, 8.256, 8.174], [-1.601, 2.759, 8.149], [-6.403, 1.85, 7.412], [-3.192, 5.498, 8.044], [-6.385, 0.0, 7.991], [-6.384, -3.702, 7.522], [-4.782, -2.792, 8.164], [-3.175, 1.816, 7.467], [-3.204, -0.002, 8.174], [-3.177, 5.463, 9.965], [-6.377, 0.038, 9.882], [-6.218, 1.8, 10.713], [-4.792, -2.83, 10.154], [-3.279, 1.962, 10.755], [-6.449, -3.746, 10.877], [-3.239, 0.008, 10.207], [-4.788, 2.785, 9.889], [-7.972, 2.678, 10.182], [-1.527, 4.712, 10.717], [-1.648, -1.047, 10.738], [-1.606, 2.79, 10.13], [-4.95, -0.961, 10.713], [-4.707, 4.524, 10.766], [-4.757, 2.714, 13.029], [-3.497, 0.09, 13.058], [-3.425, 5.78, 12.844], [-6.291, -0.329, 12.858], [-7.739, 2.23, 13.234], [-1.906, 3.23, 13.368], [-4.662, -2.94, 13.22], [-0.589, 1.36, 15.198], [-1.635, 5.562, 15.027], [-1.89, -0.88, 15.107], [-4.011, 4.819, 15.251], [-3.191, 1.6, 15.246], [-6.072, 3.489, 15.224], [-5.652, 0.939, 15.162], [-6.159, -1.703, 15.184], [-6.561, -0.328, 17.456], [-1.958, 0.592, 17.404], [-5.023, 4.163, 17.567], [-4.524, 1.495, 17.526], [-6.037, -3.182, 17.442], [-3.052, 6.01, 17.448], [-7.329, 2.284, 17.33], [-2.279, 3.37, 17.187], [-4.007, -1.296, 16.976], [-1.819, 5.016, 19.611], [-3.418, 0.345, 19.622], [-6.617, 4.049, 19.66], [-6.005, 1.035, 19.678], [-1.24, 1.966, 19.611], [-4.486, 5.657, 19.645], [-4.119, 2.963, 19.67], [-5.701, -1.655, 19.616], [-2.592, 7.571, 19.63], [-6.684, -0.383, 21.863], [-1.886, 0.552, 21.871], [-5.08, 4.228, 21.912], [-4.475, 1.444, 21.873], [-6.162, -3.182, 21.854], [-2.952, 6.099, 21.833], [-7.161, 2.368, 21.894], [-2.418, 3.344, 21.877], [-4.038, -1.324, 21.909]]}}, {"contact_face": "(10-10)", "contact_strains_percent": [6.5, -0.9], "area_angstrom2": 70.4, "formula": "Ga72N72Rh47Y13", "electron_barrier_eV": 0.92, "hole_barrier_eV": 2.23, "interface_energy_J_per_m2": 0.84, "rough_electron_barrier_at_the_opposite_face_eV": 1.65, "k_mesh": [6, 2, 1], "largest_force_eV_per_angstrom": 0.08, "relaxation_settled": true, "thickest_mixed_layer_angstrom": 0.0, "contact_atoms": 60, "contact_atoms_over_3.6_angstrom_from_the_semiconductors": 45, "structure_from_the_learned_potential": {"lattice_angstrom": [[0.0, 5.523, 0.0], [-12.754, 0.0, 0.0], [4.787, 2.849, 38.586]], "species": ["Rh", "Rh", "Rh", "Rh", "Rh", "Rh", "Rh", "Rh", "Rh", "Rh", "Rh", "Rh", "Y", "Y", "Y", "Rh", "Rh", "Rh", "Y", "N", "N", "N", "N", "N", "N", "N", "N", "Ga", "Ga", "Ga", "Ga", "Ga", "Ga", "Ga", "Ga", "N", "N", "N", "N", "N", "N", "N", "N", "Ga", "Ga", "Ga", "Ga", "Ga", "Ga", "Ga", "Ga", "N", "N", "N", "N", "N", "N", "N", "N", "Ga", "Ga", "Ga", "Ga", "Ga", "Ga", "Ga", "Ga", "N", "N", "N", "N", "N", "N", "N", "N", "Ga", "Ga", "Ga", "Ga", "Ga", "Ga", "Ga", "Ga", "N", "N", "N", "N", "N", "N", "N", "N", "Ga", "Ga", "Ga", "Ga", "Ga", "Ga", "Ga", "Ga", "N", "N", "N", "N", "N", "N", "N", "N", "Ga", "Ga", "Ga", "Ga", "Ga", "Ga", "Ga", "Ga", "N", "N", "N", "N", "N", "N", "N", "N", "Ga", "Ga", "Ga", "Ga", "Ga", "Ga", "Ga", "Ga", "Ga", "N", "Ga", "N", "N", "Ga", "N", "N", "N", "N", "Ga", "Ga", "Ga", "N", "Ga", "Ga", "Ga", "Ga", "N", "N", "N", "Ga", "N", "N", "Ga", "N", "N", "Ga", "Ga", "Ga", "N", "Ga", "Rh", "Rh", "Y", "Y", "Y", "Rh", "Rh", "Rh", "Rh", "Rh", "Rh", "Rh", "Rh", "Rh", "Rh", "Rh", "Rh", "Y", "Y", "Y", "Rh", "Rh", "Rh", "Rh", "Rh", "Rh", "Rh", "Rh", "Rh", "Rh", "Rh", "Rh", "Rh", "Rh", "Rh", "Y", "Y", "Y", "Rh", "Rh", "Rh"], "cartesian_positions_angstrom": [[-6.22, 0.36, -15.981], [-10.555, 0.522, -15.833], [-1.99, 0.138, -15.53], [-0.01, 1.838, -15.118], [-4.122, 1.781, -15.021], [-8.297, 1.624, -15.027], [-12.471, 4.38, -15.047], [-8.363, 4.357, -14.983], [-4.289, 4.493, -14.901], [-2.046, 3.312, -14.347], [-10.492, 2.82, -14.296], [-6.271, 2.98, -14.113], [-6.304, 0.201, -13.071], [-9.989, 0.156, -12.951], [-2.598, 0.504, -12.796], [-12.666, 0.433, -12.875], [-8.366, 2.909, -12.743], [-4.198, 3.0, -12.71], [-12.726, 3.248, -12.284], [-6.367, 0.041, -10.773], [-4.73, 2.798, -10.731], [-8.006, 2.792, -10.743], [-9.59, 0.012, -10.691], [-3.16, 0.019, -10.648], [-12.754, 5.432, -10.736], [-1.545, 2.71, -10.663], [-11.223, 2.737, -10.622], [-6.368, 1.877, -10.148], [-7.966, 4.658, -10.122], [-4.782, 4.654, -10.103], [-9.604, 1.849, -10.077], [-3.162, 1.858, -10.017], [-1.626, 4.559, -10.004], [-11.12, 4.577, -9.998], [-12.754, 1.712, -9.926], [-6.374, 1.863, -8.165], [-7.963, 4.613, -8.143], [-4.788, 4.612, -8.128], [-9.553, 1.848, -8.108], [-3.195, 1.85, -8.073], [-1.587, 4.591, -8.065], [-11.158, 4.6, -8.061], [-12.754, 1.803, -8.014], [-6.377, 0.021, -7.503], [-7.96, 2.778, -7.494], [-4.797, 2.779, -7.478], [-9.546, 0.008, -7.473], [-3.2, -0.0, -7.465], [-11.142, 2.751, -7.447], [-1.6, 2.751, -7.429], [-12.75, 5.49, -7.402], [-9.558, 0.001, -5.514], [-11.153, 2.758, -5.497], [-6.377, 0.009, -5.533], [-7.965, 2.766, -5.528], [-3.192, -0.002, -5.509], [-4.788, 2.766, -5.517], [0.002, -0.011, -5.47], [-1.596, 2.758, -5.487], [-11.146, 4.599, -4.863], [0.004, 1.84, -4.862], [-7.963, 4.605, -4.878], [-9.554, 1.841, -4.873], [-4.789, 4.606, -4.876], [-6.378, 1.844, -4.877], [-1.602, 4.6, -4.859], [-3.196, 1.84, -4.87], [-11.16, 4.602, -2.917], [0.0, 1.841, -2.917], [-7.971, 4.602, -2.917], [-9.565, 1.841, -2.917], [-4.783, 4.602, -2.917], [-6.377, 1.841, -2.917], [-1.594, 4.602, -2.917], [-3.188, 1.841, -2.917], [-9.565, 0.0, -2.277], [-11.16, 2.761, -2.277], [-6.377, 0.0, -2.277], [-7.971, 2.761, -2.277], [-3.188, 0.0, -2.277], [-4.783, 2.761, -2.277], [0.0, 0.0, -2.277], [-1.594, 2.761, -2.277], [-9.565, 0.0, -0.32], [-11.16, 2.761, -0.32], [-6.377, 0.0, -0.32], [-7.971, 2.761, -0.32], [-3.188, 0.0, -0.32], [-4.783, 2.761, -0.32], [0.0, 0.0, -0.32], [-1.594, 2.761, -0.32], [-11.16, 4.602, 0.32], [0.0, 1.841, 0.32], [-7.971, 4.602, 0.32], [-9.565, 1.841, 0.32], [-4.783, 4.602, 0.32], [-6.377, 1.841, 0.32], [-1.594, 4.602, 0.32], [-3.188, 1.841, 0.32], [-11.16, 4.602, 2.277], [0.0, 1.841, 2.277], [-7.971, 4.602, 2.277], [-9.565, 1.841, 2.277], [-4.783, 4.602, 2.277], [-6.377, 1.841, 2.277], [-1.594, 4.602, 2.277], [-3.188, 1.841, 2.277], [-9.565, 0.0, 2.917], [-11.16, 2.761, 2.917], [-6.377, 0.0, 2.917], [-7.971, 2.761, 2.917], [-3.188, 0.0, 2.917], [-4.783, 2.761, 2.917], [0.0, 0.0, 2.917], [-1.594, 2.761, 2.917], [-9.564, -0.002, 4.883], [-11.155, 2.768, 4.885], [-6.385, -0.002, 4.881], [-7.975, 2.774, 4.896], [-3.191, -0.014, 4.867], [-4.797, 2.763, 4.879], [0.006, -0.007, 4.864], [-1.595, 2.759, 4.87], [-11.158, 4.613, 5.523], [0.004, 1.827, 5.484], [-7.976, 4.618, 5.537], [-9.567, 1.834, 5.512], [-4.789, 4.608, 5.506], [-6.387, 1.832, 5.504], [-1.585, 4.606, 5.492], [-3.194, 1.831, 5.468], [-0.009, 5.522, 8.16], [-12.749, 1.806, 7.429], [-9.591, 5.536, 8.2], [-3.202, 1.832, 7.406], [-9.572, 1.824, 7.478], [-6.352, 5.526, 8.171], [-6.396, 1.824, 7.475], [-4.786, 4.614, 7.478], [-1.583, 4.612, 7.452], [-11.16, 4.619, 7.501], [-3.17, 0.012, 8.077], [-4.784, 2.753, 8.02], [-1.593, 2.746, 7.98], [-7.974, 4.635, 7.543], [-7.988, 2.768, 8.05], [-11.18, 2.759, 8.042], [-1.628, 4.407, 10.718], [-11.268, 4.43, 10.862], [-1.597, 2.689, 9.879], [-4.805, 2.71, 9.948], [-11.213, 2.733, 9.954], [-7.977, 4.612, 10.734], [-8.003, 2.795, 10.007], [-3.14, 0.013, 10.05], [-4.585, 4.446, 10.738], [-6.296, 5.52, 10.279], [-9.619, 5.56, 10.27], [-6.392, 1.944, 10.69], [-3.183, 1.877, 10.652], [-9.631, 1.988, 10.743], [-0.025, 5.499, 10.205], [-0.024, 1.886, 10.725], [-3.185, 3.376, 12.72], [-7.898, 2.849, 12.553], [-1.642, 6.032, 13.231], [-9.793, 5.793, 13.175], [-5.9, 5.662, 13.12], [-0.608, 3.138, 12.909], [-10.534, 3.138, 13.091], [-5.673, 2.968, 13.987], [-3.529, 1.942, 14.996], [-7.96, 1.85, 14.932], [-12.082, 1.772, 14.849], [-12.103, 4.49, 14.814], [-3.746, 4.585, 14.963], [-7.812, 4.465, 14.853], [-1.498, 5.931, 15.825], [-9.979, 5.878, 15.835], [-5.735, 0.718, 15.714], [-1.391, 3.229, 16.856], [-5.77, 3.446, 17.005], [-10.08, 3.102, 16.817], [-12.141, 5.806, 17.09], [-3.638, 5.867, 17.138], [-7.793, 5.764, 17.101], [-1.5, 6.26, 18.616], [-5.728, 6.305, 18.628], [-9.973, 5.726, 18.54], [-11.928, 1.872, 19.158], [-3.611, 2.215, 18.925], [-8.042, 1.85, 19.203], [-12.268, 4.704, 19.398], [-3.619, 4.766, 19.386], [-7.692, 4.767, 19.455], [-1.426, 3.062, 19.946], [-5.793, 3.09, 19.981], [-9.972, 3.487, 19.764], [-1.47, 5.955, 21.523], [-5.612, 6.008, 21.479], [-10.049, 6.003, 21.418], [-11.915, 3.095, 21.434], [-3.628, 3.03, 21.37], [-7.999, 3.131, 21.407]]}, "structure_relaxed_in_r2scan": {"lattice_angstrom": [[0.0, 5.523, 0.0], [-12.754, 0.0, 0.0], [4.75, 2.852, 38.625]], "species": ["Rh", "Rh", "Rh", "Rh", "Rh", "Rh", "Rh", "Rh", "Rh", "Rh", "Rh", "Rh", "Y", "Y", "Y", "Rh", "Rh", "Rh", "Y", "N", "N", "N", "N", "N", "N", "N", "N", "Ga", "Ga", "Ga", "Ga", "Ga", "Ga", "Ga", "Ga", "N", "N", "N", "N", "N", "N", "N", "N", "Ga", "Ga", "Ga", "Ga", "Ga", "Ga", "Ga", "Ga", "N", "N", "N", "N", "N", "N", "N", "N", "Ga", "Ga", "Ga", "Ga", "Ga", "Ga", "Ga", "Ga", "N", "N", "N", "N", "N", "N", "N", "N", "Ga", "Ga", "Ga", "Ga", "Ga", "Ga", "Ga", "Ga", "N", "N", "N", "N", "N", "N", "N", "N", "Ga", "Ga", "Ga", "Ga", "Ga", "Ga", "Ga", "Ga", "N", "N", "N", "N", "N", "N", "N", "N", "Ga", "Ga", "Ga", "Ga", "Ga", "Ga", "Ga", "Ga", "N", "N", "N", "N", "N", "N", "N", "N", "Ga", "Ga", "Ga", "Ga", "Ga", "Ga", "Ga", "Ga", "Ga", "N", "Ga", "N", "N", "Ga", "N", "N", "N", "N", "Ga", "Ga", "Ga", "N", "Ga", "Ga", "Ga", "Ga", "N", "N", "N", "Ga", "N", "N", "Ga", "N", "N", "Ga", "Ga", "Ga", "N", "Ga", "Rh", "Rh", "Y", "Y", "Y", "Rh", "Rh", "Rh", "Rh", "Rh", "Rh", "Rh", "Rh", "Rh", "Rh", "Rh", "Rh", "Y", "Y", "Y", "Rh", "Rh", "Rh", "Rh", "Rh", "Rh", "Rh", "Rh", "Rh", "Rh", "Rh", "Rh", "Rh", "Rh", "Rh", "Y", "Y", "Y", "Rh", "Rh", "Rh"], "cartesian_positions_angstrom": [[-6.209, 0.269, -16.032], [-10.531, 0.53, -15.804], [-1.975, 0.102, -15.492], [0.007, 1.76, -15.072], [-4.141, 1.726, -14.98], [-8.208, 1.623, -14.998], [-12.416, 4.372, -15.025], [-8.346, 4.374, -15.02], [-4.28, 4.486, -14.919], [-2.041, 3.27, -14.442], [-10.445, 2.846, -14.361], [-6.249, 3.032, -14.068], [-6.283, 0.257, -13.075], [-9.987, 0.198, -12.959], [-2.6, 0.542, -12.79], [-12.684, 0.398, -12.744], [-8.403, 2.973, -12.739], [-4.097, 3.039, -12.679], [-12.714, 3.192, -12.339], [-6.37, 0.044, -10.788], [-4.745, 2.789, -10.73], [-8.006, 2.782, -10.746], [-9.594, 0.014, -10.714], [-3.163, 0.013, -10.667], [-12.755, 5.447, -10.681], [-1.549, 2.711, -10.682], [-11.227, 2.743, -10.633], [-6.375, 1.879, -10.145], [-7.968, 4.653, -10.14], [-4.791, 4.646, -10.115], [-9.606, 1.852, -10.086], [-3.17, 1.858, -10.025], [-1.622, 4.556, -10.01], [-11.126, 4.58, -10.001], [-12.757, 1.734, -9.919], [-6.378, 1.858, -8.158], [-7.968, 4.612, -8.15], [-4.791, 4.611, -8.132], [-9.561, 1.845, -8.11], [-3.195, 1.846, -8.077], [-1.595, 4.588, -8.062], [-11.157, 4.598, -8.056], [-12.759, 1.812, -8.007], [-6.382, 0.016, -7.506], [-7.965, 2.775, -7.501], [-4.8, 2.775, -7.483], [-9.547, 0.006, -7.474], [-3.205, -0.004, -7.467], [-11.143, 2.751, -7.444], [-1.607, 2.751, -7.425], [-12.754, 5.49, -7.41], [-9.56, 0.001, -5.512], [-11.155, 2.756, -5.493], [-6.379, 0.007, -5.533], [-7.968, 2.766, -5.529], [-3.194, -0.002, -5.508], [-4.789, 2.765, -5.519], [-0.001, -0.011, -5.473], [-1.599, 2.756, -5.482], [-11.149, 4.599, -4.867], [0.002, 1.838, -4.865], [-7.966, 4.604, -4.882], [-9.555, 1.841, -4.876], [-4.792, 4.605, -4.88], [-6.381, 1.843, -4.882], [-1.604, 4.6, -4.862], [-3.201, 1.839, -4.872], [-11.16, 4.602, -2.917], [0.0, 1.841, -2.917], [-7.971, 4.602, -2.917], [-9.565, 1.841, -2.917], [-4.783, 4.602, -2.917], [-6.377, 1.841, -2.917], [-1.594, 4.602, -2.917], [-3.188, 1.841, -2.917], [-9.565, 0.0, -2.277], [-11.16, 2.761, -2.277], [-6.377, 0.0, -2.277], [-7.971, 2.761, -2.277], [-3.188, 0.0, -2.277], [-4.783, 2.761, -2.277], [0.0, 0.0, -2.277], [-1.594, 2.761, -2.277], [-9.565, 0.0, -0.32], [-11.16, 2.761, -0.32], [-6.377, 0.0, -0.32], [-7.971, 2.761, -0.32], [-3.188, 0.0, -0.32], [-4.783, 2.761, -0.32], [0.0, 0.0, -0.32], [-1.594, 2.761, -0.32], [-11.16, 4.602, 0.32], [0.0, 1.841, 0.32], [-7.971, 4.602, 0.32], [-9.565, 1.841, 0.32], [-4.783, 4.602, 0.32], [-6.377, 1.841, 0.32], [-1.594, 4.602, 0.32], [-3.188, 1.841, 0.32], [-11.16, 4.602, 2.277], [0.0, 1.841, 2.277], [-7.971, 4.602, 2.277], [-9.565, 1.841, 2.277], [-4.783, 4.602, 2.277], [-6.377, 1.841, 2.277], [-1.594, 4.602, 2.277], [-3.188, 1.841, 2.277], [-9.565, 0.0, 2.917], [-11.16, 2.761, 2.917], [-6.377, 0.0, 2.917], [-7.971, 2.761, 2.917], [-3.188, 0.0, 2.917], [-4.783, 2.761, 2.917], [0.0, 0.0, 2.917], [-1.594, 2.761, 2.917], [-9.557, -0.001, 4.881], [-11.149, 2.769, 4.88], [-6.38, 0.002, 4.88], [-7.971, 2.776, 4.896], [-3.19, -0.009, 4.862], [-4.793, 2.768, 4.874], [0.012, -0.009, 4.858], [-1.59, 2.762, 4.867], [-11.152, 4.614, 5.526], [0.009, 1.826, 5.481], [-7.969, 4.622, 5.547], [-9.562, 1.834, 5.513], [-4.785, 4.612, 5.514], [-6.38, 1.836, 5.512], [-1.584, 4.613, 5.496], [-3.194, 1.835, 5.47], [0.003, 5.521, 8.165], [-12.74, 1.806, 7.415], [-9.59, 5.541, 8.211], [-3.201, 1.831, 7.4], [-9.562, 1.829, 7.474], [-6.338, 5.53, 8.187], [-6.384, 1.828, 7.477], [-4.776, 4.62, 7.48], [-1.573, 4.62, 7.444], [-11.15, 4.622, 7.495], [-3.16, 0.015, 8.1], [-4.773, 2.76, 8.043], [-1.588, 2.746, 7.97], [-7.968, 4.64, 7.546], [-7.978, 2.766, 8.058], [-11.176, 2.757, 8.044], [-1.606, 4.4, 10.714], [-11.277, 4.387, 10.897], [-1.599, 2.686, 9.848], [-4.794, 2.731, 9.957], [-11.212, 2.715, 9.942], [-7.966, 4.626, 10.709], [-8.006, 2.801, 10.003], [-3.124, 0.015, 10.059], [-4.557, 4.453, 10.813], [-6.286, 5.536, 10.261], [-9.622, 5.562, 10.267], [-6.378, 1.955, 10.696], [-3.175, 1.891, 10.68], [-9.634, 1.998, 10.764], [-0.008, 5.485, 10.183], [-0.038, 1.875, 10.71], [-3.133, 3.396, 12.76], [-7.843, 2.908, 12.496], [-1.678, 6.045, 13.172], [-9.844, 5.764, 13.138], [-6.047, 5.597, 13.134], [-0.552, 3.131, 12.858], [-10.454, 3.085, 13.164], [-5.666, 2.902, 13.969], [-3.465, 1.976, 14.931], [-8.04, 1.807, 14.827], [-12.112, 1.785, 14.81], [-12.133, 4.468, 14.8], [-3.877, 4.597, 14.956], [-7.886, 4.37, 14.837], [-1.521, 5.857, 15.721], [-10.029, 5.84, 15.762], [-5.712, 0.898, 15.688], [-1.404, 3.167, 16.844], [-5.787, 3.496, 17.023], [-10.095, 3.058, 16.747], [-12.186, 5.894, 17.055], [-3.596, 5.989, 17.094], [-7.807, 5.845, 17.014], [-1.529, 6.221, 18.689], [-5.747, 6.311, 18.582], [-10.011, 5.634, 18.486], [-11.896, 1.777, 19.219], [-3.636, 2.14, 19.02], [-8.13, 1.747, 19.248], [-12.347, 4.568, 19.28], [-3.66, 4.664, 19.256], [-7.682, 4.693, 19.342], [-1.435, 2.99, 19.975], [-5.867, 3.022, 19.954], [-9.984, 3.432, 19.709], [-1.441, 5.854, 21.574], [-5.63, 5.974, 21.426], [-10.018, 5.966, 21.381], [-11.876, 3.181, 21.458], [-3.7, 3.213, 21.401], [-8.046, 3.182, 21.419]]}}], "notes_on_the_results": {"notes": ["the search could add or remove atoms at the chemical potentials given, as if from a reservoir, and the interface energy includes what that gained; had the two crystals been their only source, with pure elements left over, the same cells would give 1.34 J/m², or less if those elements reacted in turn", "in cell 1 the thin contact has sheared, changed its structure or lost its order, as most atoms in its middle have left its crystal's sites, and the interface energy includes what that gained"]}, "run_times": ["structure search with the learned potential PET-MAD, 3 runs (78 to 204 atoms): 420 to 1,122 s each on 16 vCPUs (AMD EPYC).", "r²SCAN relaxation in our DFT code, 2 runs (185 to 204 atoms): 495 to 511 s each on 16 vCPUs (Intel Xeon).", "r²SCAN single point in our DFT code (185 atoms): 2,777 s on 16 vCPUs (AMD EPYC).", "r²SCAN single point in our DFT code (204 atoms): 313 s on 16 vCPUs (Intel Xeon)."]}